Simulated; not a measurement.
{"formula": "Ru", "space_group": "P6_3/mmc", "property": "relaxed structure and ground state", "method": {"name": "MS2", "program": "VASP 6.6.1", "in_general": "The crystal is relaxed with density functional theory in VASP, a plane-wave PAW code, using MS2, a meta-GGA functional, with spin. DFT starts from a learned potential's guess (PET-MAD or PET-OMat) where that lies near the starting structure, and from the starting structure too where the guess goes far. A few collinear magnetic orders are tried wherever a moment survives, and the relaxation keeps the starting symmetry unless such an order lowers it. All this is at 0 K, for perfectly ordered crystals, without zero-point energy, spin–orbit coupling, a Hubbard U or long-range dispersion forces. VASP gives the energies, forces and stresses, and our own optimiser moves the atoms and the cell, with the stress corrected for the finite cutoff. In our tests, runs on one structure settled in states up to 0.17 eV per atom apart, and volumes were up to 8% too small."}, "values": {"volume_Å3_per_atom": 13.36, "density_g_per_cm3": 12.56, "formation_energy_eV_per_atom": 0.0, "band_gap_eV": 0.0, "magnetic_order": "none"}, "structure": {"cell": {"a": 2.695, "c": 4.249}, "sites": [["Ru", "2c", "1/3", "2/3", 0.25]], "relaxed_in": "MS2", "starting_structure": "a measured one from the Crystallography Open Database", "before_relaxation": {"space_group": "P6_3/mmc", "cell": {"a": 2.706, "c": 4.282}, "sites": [["Ru", "2c", "1/3", "2/3", 0.25]]}}, "measured": ["Measured at an unlisted temperature: a = 2.706 Å and c = 4.282 Å (Zapiski Vserossijskogo Mineralogicheskogo Obshchestva 127, 41, 1998; COD 9017842). The relaxed volume is 1.6% smaller."], "notes_on_the_results": {"notes": ["Relaxed Ru: space group P6_3/mmc, 2 atoms in the primitive cell, 13.36 Å³ per atom, 12.56 g/cm³", "Neighbours: Ru has 12 Ru (6 at 2.63 and 6 at 2.69 Å) [anticuboctahedron].", "Formation energy: 0.000 eV per atom, from hcp Ru (space group P6_3/mmc).", "Magnetism: no moments. No lower state came from starting with parallel or opposed spins.", "Band gap (MS2): none, so it is a metal. The density of states at the Fermi level, averaged over about 0.1 eV, is 0.76 per eV per atom."]}, "run_times": {"this_calculation": ["VASP, MS2 single point, 6 runs (light settings): from 25 s (2 atoms, 245 k-points, spin-polarised) to 3.1 min (4 atoms, 882 k-points, spin-polarised) on 4 vCPUs (AMD EPYC), summing to 8.9 min.", "The learned potential PET-OMat, finite-difference Hessian to precondition DFT's relaxation, 2 runs (2 atoms): 11 s each on 4 vCPUs (AMD EPYC).", "VASP, MS2 relaxation (2 atoms, 2,250 k-points, 3 steps): 94 s on 4 vCPUs (AMD EPYC).", "VASP, MS2 relaxation (2 atoms, 5,200 k-points, 3 steps): 2.0 min on 16 vCPUs (AMD EPYC).", "VASP, MS2 single point with band energies (2 atoms, 2,025 k-points, bands at 316 k-points): 93 s on 4 vCPUs (AMD EPYC).", "Together these used 82 vCPU-minutes."]}}